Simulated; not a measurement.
{"formula": "K2Cu2ThS4", "space_group": "C2/m", "property": "Seebeck coefficient against doping and temperature", "of": {"carriers": "holes"}, "method": {"name": "Boltzmann equation at a constant relaxation time, on r²SCAN's bands with spin–orbit coupling", "program": "The DFT code and BoltzTraP2 26.3.1", "known_error": "In our only tests with gaps over 1 eV in r²SCAN, on three oxides and TiCoSb, whose gaps reach 2.2 eV, it fell short of all 14 measured coefficients, typically by a third."}, "notes": ["BoltzTraP2 interpolated the bands from 208 k-points that symmetry leaves distinct, and misses further points near the edges by about 1 meV.", "Each mass is that of one parabolic band with as many holes and the same conductivity or Seebeck coefficient. Those are of the holes alone, and count the undoped crystal's own among them.", "While one sign of carrier conducts, the coefficient depends on how the relaxation time changes with energy, and not on its length. The second set of values has scattering in proportion to the density of states, which in doped crystals missed measurements by more, nearly always falling short, and sometimes had the wrong sign.", "The highest power factor is sought among the dopings of 10¹⁷ to 10²¹ per cm³ that give the coefficient the carriers' own sign, and leave the Fermi level within 0.5 eV of the gap.", "Doping only moves the Fermi level in the static crystal's bands, which is crude at 10²¹ per cm³. Phonon drag and polarons are left out, and whether the crystal can be so doped or so heated isn't calculated.", "The remaining notes are on the crystal's structure and ground state.", "r²SCAN puts Cu's and Ag's filled d levels too high, so such a compound's gap is typically 0.6 to 1.1 eV too narrow, and can close."], "caution": "Some of these results are doubtful; see the notes after them.", "structure": {"cell": {"a": 14.533, "b": 4.013, "c": 7.617, "beta": 110.18}, "sites": [["K", "4i", 0.1378, 0, 0.566], ["Cu", "4i", 0.3185, 0, 0.012], ["Th", "2a", 0, 0, 0], ["S", "4i", 0.2028, 0, 0.1728], ["S", "4i", 0.4767, 0, 0.2376]], "relaxed_in": "r²SCAN", "starting_structure": "a measured one from the Crystallography Open Database"}, "values": {"net_doping_per_cm3": [1e+18, 1e+19, 1e+20, 1e+21], "seebeck_coefficient_microvolt_per_K": {"300 K": [622, 424, 228, 53], "600 K": [680, 482, 284, 86], "900 K": [681, 510, 312, 111]}, "seebeck_coefficient_with_scattering_by_density_of_states_microvolt_per_K": {"300 K": [592, 395, 204, 65], "600 K": [672, 474, 278, 94], "900 K": [652, 506, 308, 108]}, "seebeck_coefficient_by_axis_microvolt_per_K": {"best conducting": {"300 K": [625, 427, 231, 57], "600 K": [684, 486, 288, 89], "900 K": [696, 513, 315, 113]}, "second": {"300 K": [597, 398, 198, -24], "600 K": [631, 432, 231, 9], "900 K": [621, 459, 259, 61]}, "third": {"300 K": [529, 331, 135, 79], "600 K": [644, 447, 258, 165], "900 K": [-667, 495, 377, 238]}}, "conductivity_over_relaxation_time_1e18_per_ohm_m_s": {"300 K": [0.021, 0.21, 2.1, 16], "600 K": [0.018, 0.18, 1.8, 15], "900 K": [0.016, 0.15, 1.5, 13]}, "conductivity_over_relaxation_time_by_axis_1e18_per_ohm_m_s": {"best conducting": {"300 K": [0.057, 0.57, 5.6, 47], "600 K": [0.05, 0.5, 4.9, 42], "900 K": [0.044, 0.44, 4.3, 37]}, "second": {"300 K": [0.0064, 0.064, 0.6, 2.3], "600 K": [0.004, 0.04, 0.37, 1.7], "900 K": [0.0028, 0.027, 0.25, 1.4]}, "third": {"300 K": [0.00018, 0.0017, 0.013, 0.037], "600 K": [8.3e-05, 0.00083, 0.0075, 0.053], "900 K": [0.00038, 0.00077, 0.0073, 0.074]}}, "undoped_seebeck_coefficient_microvolt_per_K": {"600 K": -182, "900 K": -148}, "undoped_seebeck_coefficient_with_scattering_by_density_of_states_microvolt_per_K": {"600 K": -587, "900 K": -389}, "undoped_seebeck_coefficient_by_axis_microvolt_per_K": {"best conducting": {"600 K": 207, "900 K": 122}, "second": {"600 K": -1175, "900 K": -832}, "third": {"600 K": 781, "900 K": 585}}, "undoped_conductivity_over_relaxation_time_1e18_per_ohm_m_s": {"600 K": 4.1e-05, "900 K": 0.004}, "undoped_conductivity_over_relaxation_time_by_axis_1e18_per_ohm_m_s": {"best conducting": {"600 K": 8.2e-05, "900 K": 0.0081}, "second": {"600 K": 3.6e-05, "900 K": 0.0035}, "third": {"600 K": 4e-06, "900 K": 0.00029}}, "undoped_carriers_of_each_sign_per_cm3": {"600 K": 950000000000000.0, "900 K": 1e+17}, "fermi_level_below_the_valence_band_top_eV": {"300 K": [-0.13, -0.07, 0.0, 0.12], "600 K": [-0.31, -0.19, -0.06, 0.11], "900 K": [-0.5, -0.32, -0.14, 0.09]}, "conductivity_mass_in_electron_masses": {"300 K": [1.3, 1.3, 1.4, 1.7], "600 K": [1.6, 1.6, 1.6, 1.9], "900 K": [1.8, 1.8, 1.9, 2.2]}, "seebeck_mass_in_electron_masses": {"300 K": [2.7, 2.7, 2.6, 1.8], "600 K": [2.1, 2.1, 2.1, 1.5], "900 K": [1.8, 1.8, 1.7, 1.4]}, "highest_power_factor_over_relaxation_time_1e10_W_per_m_K2_s": {"300 K": 12, "600 K": 18, "900 K": 21}, "doping_at_that_power_factor_per_cm3": {"300 K": 2e+20, "600 K": 3e+20, "900 K": 4e+20}, "seebeck_coefficient_at_that_power_factor_microvolt_per_K": {"300 K": 168, "600 K": 185, "900 K": 188}, "gap_of_these_bands_eV": 1.28}, "ground_state": {"method": "r²SCAN", "program": "dft", "energy_above_hull_meV_per_atom": 1, "magnetic_order": "none"}, "notes_on_the_results": {"notes": ["The undoped crystal's own electrons and holes change the coefficient by 10 μV/K or more up to 10¹⁸ per cm³ at 900 K, and the second set's often at heavier doping and lower temperature too. Those values hang on the gap, and on giving electrons and holes the same relaxation time. r²SCAN usually makes a gap too narrow. HSE06 gives these bands a gap of 1.95 eV.", "The bands have a gap of 1.28 eV, against a gap of 1.30 eV without spin–orbit coupling. r²SCAN puts empty f bands too low and filled ones too high, so these results would be unreliable if the narrow f bands of Th lay near a band edge, which this calculation doesn't tell.", "Within 0.3 eV of their top, the valence bands have maxima at Γ (one valley).", "The undoped values hang on the gap, and the coefficient above all on the assumption that electrons and holes have the same relaxation time. At 600 K they hold only for a perfect crystal, since a real one's defects can outnumber so few carriers. At 600 K the coefficient can be tens of μV/K off, since the sums count no state over 18 kT from the Fermi level. At 300 K the gap is too wide for the sums to give them.", "The values without an axis are for grains of all orientations side by side. In so low a symmetry the axes are the conductivity's principal ones, which are found anew at each doping and temperature. It can conduct under 5% as well along the second and along the third as it does at best, so the coefficient there is of little use, and a few carriers of the other sign can set it."]}, "run_times": {"this_property": ["r²SCAN+SOC single point with band energies, 3 runs (9 atoms, 48 k-points): from 16 s (bands at 122 k-points) to 28 s (bands at 60 k-points) on 16 vCPUs, summing to 66 s.", "BoltzTraP2, band interpolation and Boltzmann transport (9 atoms, 8 bands, 208 irreducible k-points): 7 s on 4 vCPUs (AMD EPYC).", "BoltzTraP2, band interpolation and search for valleys (9 atoms, 8 bands, 208 irreducible k-points): 4 s on 4 vCPUs (AMD EPYC).", "Together these used 18 vCPU-minutes."]}}